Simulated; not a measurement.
{"material": "ZnS₀.₄₃₇₅Se₀.₅₆₂₅/AlAs₀.₄₃₇₅P₀.₃₁₂₅Sb₀.₂₅ on Ge(110)", "family": "junctions between semiconductors of different families", "design": {"substrate": "Ge", "face": "110", "first": "ZnS0.4375Se0.5625", "second": "AlAs0.4375P0.3125Sb0.25"}, "junction": "ZnS₀.₄₃₇₅Se₀.₅₆₂₅/AlAs₀.₄₃₇₅P₀.₃₁₂₅Sb₀.₂₅ on Ge(110)", "substrate": "Ge", "face": "110", "method": "VASP. Each layer is strained to the substrate's lattice and relaxed in r²SCAN+rVV10. Its band edges are HSE06's, plus the shift that spin–orbit coupling gives the valence edge in r²SCAN. A superlattice of the two, relaxed in r²SCAN, lines them up. An alloy's conduction edge is the centre of its lowest unfolded valley. Its valence edge comes from the centre of its cell's three top levels, split again by the standard three-band formula, with its parents' calculated splitting under this strain and the cell's own strength of spin–orbit coupling.", "check_against_measurements": {"summary": "Against 14 measured junctions between families, the barrier for holes missed by 0.38 eV on average and by up to 0.75. Ten have germanium or its tin alloy as one side, six of them from one laboratory, and all ten steps came out too large in size. Only two join a III–V to a II–VI, and both came out about 0.2 eV too small. The other two, with silicon and copper chloride, came out 0.6 eV too small, and silicon-rich layers were left out of these rules after that was seen. Ten were measured on (001), where the offset depends on the interface's make-up, and all were calculated on (110). Barriers for electrons missed by 0.34 on average, their changes were no better than predicting none, and the gaps weren't scored.", "properties": {"barrier for holes": {"bar": "missed, with values 0.38 eV off on average against a bar of 0.34, though its error in a change is 0.17 where predicting no change has 0.49", "least_change_taken_as_resolved": "0.65 eV"}}, "failed": {"barrier for electrons": "an error in a change of 0.34 eV, against a bar of 0.17 and 0.33 for predicting no change"}}, "limits": "The atoms are at rest and the interfaces abrupt. Each layer is taken as coherent and uniform, whether or not it could be grown so. This method's gaps are mostly too small, by up to about 0.3 eV in cubic III–V compounds, 0.5 in cubic II–VI ones and 0.9 in ZnO, so it can close a narrow gap that is really open. Real interfaces between families mix and dope each other, which is left out. Against the centre of the top levels in cells of 256 atoms, in r²SCAN without spin–orbit coupling, an alloy's valence edge was mostly within 0.04 eV, but up to 0.12 too low in alloys of very unlike anions, whose highest, partly localised level lay up to 0.18 above it. The small cell also mixes the valleys, so the conduction edge can lie 0.3 eV above the cell's lowest level, and is then uncertain by about 0.1.", "definition": "A barrier is the step in energy that a carrier meets in passing from the first layer into the second, as the mean of the superlattice's two interfaces. For electrons it is the second layer's conduction edge less the first's, and for holes the first layer's valence edge less the second's.", "barriers_eV": {"HSE06": {"electrons": 0.073, "holes": -1.06}, "HSE06 with spin–orbit coupling": {"electrons": 0.073, "holes": -1.125}}, "alignment_as_calculated": "of type II, with electrons in the first layer and holes in the second, whose edges lie 1.31 eV apart, though its smaller barrier is near enough to zero for the method's error to change the type", "first_layer": {"material": "ZnS0.4375Se0.5625", "cell": "one special quasirandom structure of 32 atoms", "unstrained_a_by_Vegards_law_A": 5.526, "mean_strain_in_plane_percent": 2.24, "strain_along_growth_axis_percent": -1.57, "mean_tensile_stress_in_plane_GPa": 3.0, "mean_bond_lengths_A": {"Zn–S": 2.365, "Zn–Se": 2.459}, "band_gap_eV": {"HSE06": 2.475, "HSE06 with spin–orbit coupling": 2.43}, "HSE06_valleys_above_conduction_edge_eV": {"Γ": [0.0], "L": [1.16, 1.16, 1.42, 1.43], "X": [1.37, 1.37, 1.34], "Δ": [1.5, 1.5, 1.46]}, "splitting_of_top_two_valence_bands_from_its_parents_under_this_strain_eV": 0.176, "small_cells_own_highest_level_above_the_valence_edge_eV": 0.009, "structure_before_relaxing": {"cell_A": [[7.99, 0.0, 0.0], [0.0, 11.3, 0.0], [0.0, 0.0, 7.712]], "symbols": ["Zn", "S", "Zn", "S", "Zn", "Se", "Zn", "Se", "Zn", "S", "Zn", "S", "Zn", "Se", "Zn", "S", "Zn", "Se", "Zn", "Se", "Zn", "Se", "Zn", "Se", "Zn", "S", "Zn", "S", "Zn", "Se", "Zn", "Se"], "positions_A": [[0.0, 0.0, 0.964], [0.0, 1.412, 2.892], [1.998, 2.825, 2.892], [1.998, 4.238, 0.964], [0.0, 0.0, 4.82], [0.0, 1.412, 6.748], [1.998, 2.825, 6.748], [1.998, 4.238, 4.82], [0.0, 5.65, 0.964], [0.0, 7.062, 2.892], [1.998, 8.475, 2.892], [1.998, 9.888, 0.964], [0.0, 5.65, 4.82], [0.0, 7.062, 6.748], [1.998, 8.475, 6.748], [1.998, 9.888, 4.82], [3.995, 0.0, 0.964], [3.995, 1.412, 2.892], [5.993, 2.825, 2.892], [5.993, 4.238, 0.964], [3.995, 0.0, 4.82], [3.995, 1.412, 6.748], [5.993, 2.825, 6.748], [5.993, 4.238, 4.82], [3.995, 5.65, 0.964], [3.995, 7.062, 2.892], [5.993, 8.475, 2.892], [5.993, 9.888, 0.964], [3.995, 5.65, 4.82], [3.995, 7.062, 6.748], [5.993, 8.475, 6.748], [5.993, 9.888, 4.82]]}, "structure_after_relaxing": {"cell_A": [[7.99, 0.0, 0.0], [0.0, 11.3, 0.0], [0.0, 0.0, 7.692]], "symbols": ["Zn", "S", "Zn", "S", "Zn", "Se", "Zn", "Se", "Zn", "S", "Zn", "S", "Zn", "Se", "Zn", "S", "Zn", "Se", "Zn", "Se", "Zn", "Se", "Zn", "Se", "Zn", "S", "Zn", "S", "Zn", "Se", "Zn", "Se"], "positions_A": [[0.004, -0.086, 1.022], [0.026, 1.388, 2.86], [1.936, 2.792, 2.822], [1.988, 4.27, 0.996], [0.073, -0.02, 4.738], [0.019, 1.392, 6.747], [1.993, 2.872, 6.803], [1.989, 4.269, 4.783], [0.072, 5.65, 1.026], [0.019, 7.117, 2.863], [1.995, 8.46, 2.879], [1.987, 9.886, 0.993], [0.003, 5.717, 4.741], [0.021, 7.111, 6.75], [1.988, 8.578, 6.733], [1.984, 9.881, 4.774], [3.994, -0.14, 0.973], [3.979, 1.401, 2.863], [6.065, 2.723, 2.879], [6.0, 4.277, 0.989], [3.92, -0.076, 4.794], [3.972, 1.393, 6.749], [5.992, 2.803, 6.732], [6.001, 4.272, 4.777], [3.921, 5.642, 1.032], [3.974, 7.118, 2.863], [5.992, 8.397, 2.825], [6.004, 9.887, 1.0], [3.991, 5.706, 4.734], [3.975, 7.113, 6.749], [6.002, 8.514, 6.802], [6.003, 9.892, 4.78]]}}, "second_layer": {"material": "AlAs0.4375P0.3125Sb0.25", "cell": "one special quasirandom structure of 32 atoms", "unstrained_a_by_Vegards_law_A": 5.727, "mean_strain_in_plane_percent": -1.34, "strain_along_growth_axis_percent": 0.77, "mean_tensile_stress_in_plane_GPa": -2.1, "mean_bond_lengths_A": {"Al–As": 2.448, "Al–P": 2.393, "Al–Sb": 2.594}, "band_gap_eV": {"HSE06": 1.488, "HSE06 with spin–orbit coupling": 1.378}, "HSE06_valleys_above_conduction_edge_eV": {"X": [0.16, 0.11, 0.0], "Δ": [0.27, 0.25, 0.14], "L": [1.06, 1.09, 0.87, 0.85], "Γ": [1.14]}, "splitting_of_top_two_valence_bands_from_its_parents_under_this_strain_eV": 0.105, "small_cells_own_highest_level_above_the_valence_edge_eV": 0.004, "structure_before_relaxing": {"cell_A": [[7.99, 0.0, 0.0], [0.0, 11.3, 0.0], [0.0, 0.0, 8.165]], "symbols": ["Al", "P", "Al", "Sb", "Al", "P", "Al", "Sb", "Al", "As", "Al", "P", "Al", "Sb", "Al", "Sb", "Al", "As", "Al", "P", "Al", "P", "Al", "As", "Al", "As", "Al", "As", "Al", "As", "Al", "As"], "positions_A": [[0.0, 0.0, 1.021], [0.0, 1.412, 3.062], [1.998, 2.825, 3.062], [1.998, 4.238, 1.021], [0.0, 0.0, 5.103], [0.0, 1.412, 7.145], [1.998, 2.825, 7.145], [1.998, 4.238, 5.103], [0.0, 5.65, 1.021], [0.0, 7.062, 3.062], [1.998, 8.475, 3.062], [1.998, 9.888, 1.021], [0.0, 5.65, 5.103], [0.0, 7.062, 7.145], [1.998, 8.475, 7.145], [1.998, 9.888, 5.103], [3.995, 0.0, 1.021], [3.995, 1.412, 3.062], [5.993, 2.825, 3.062], [5.993, 4.238, 1.021], [3.995, 0.0, 5.103], [3.995, 1.412, 7.145], [5.993, 2.825, 7.145], [5.993, 4.238, 5.103], [3.995, 5.65, 1.021], [3.995, 7.062, 3.062], [5.993, 8.475, 3.062], [5.993, 9.888, 1.021], [3.995, 5.65, 5.103], [3.995, 7.062, 7.145], [5.993, 8.475, 7.145], [5.993, 9.888, 5.103]]}, "structure_after_relaxing": {"cell_A": [[7.99, 0.0, 0.0], [0.0, 11.3, 0.0], [0.0, 0.0, 8.162]], "symbols": ["Al", "P", "Al", "Sb", "Al", "P", "Al", "Sb", "Al", "As", "Al", "P", "Al", "Sb", "Al", "Sb", "Al", "As", "Al", "P", "Al", "P", "Al", "As", "Al", "As", "Al", "As", "Al", "As", "Al", "As"], "positions_A": [[0.015, 0.023, 1.016], [-0.067, 1.366, 3.029], [1.957, 2.593, 3.058], [2.01, 4.179, 1.026], [-0.116, 0.149, 5.105], [-0.058, 1.374, 7.174], [1.992, 2.587, 7.145], [2.011, 4.173, 5.094], [-0.167, 5.583, 1.113], [-0.047, 7.098, 3.02], [2.005, 8.463, 2.911], [2.007, 9.957, 1.037], [-0.102, 5.655, 4.994], [-0.031, 7.075, 7.166], [2.103, 8.534, 7.302], [2.002, 9.933, 5.094], [3.977, 0.012, 0.995], [4.049, 1.371, 3.031], [6.015, 2.816, 2.999], [5.975, 4.151, 1.03], [4.107, 0.141, 5.139], [4.05, 1.382, 7.18], [5.996, 2.802, 7.206], [5.976, 4.157, 5.093], [4.16, 5.659, 1.025], [4.042, 7.084, 3.028], [5.984, 8.559, 3.048], [5.986, 9.946, 1.03], [4.096, 5.729, 5.096], [4.056, 7.077, 7.174], [5.914, 8.633, 7.145], [5.985, 9.937, 5.086]]}}, "superlattice_before_relaxing": {"cell_A": [[7.99, 0.0, 0.0], [0.0, 11.3, 0.0], [0.0, 0.0, 31.708]], "symbols": ["Zn", "S", "Zn", "S", "Zn", "Se", "Zn", "Se", "Zn", "S", "Zn", "S", "Zn", "Se", "Zn", "S", "Zn", "Se", "Zn", "Se", "Zn", "Se", "Zn", "Se", "Zn", "S", "Zn", "S", "Zn", "Se", "Zn", "Se", "Zn", "S", "Zn", "S", "Zn", "Se", "Zn", "Se", "Zn", "S", "Zn", "S", "Zn", "Se", "Zn", "S", "Zn", "Se", "Zn", "Se", "Zn", "Se", "Zn", "Se", "Zn", "S", "Zn", "S", "Zn", "Se", "Zn", "Se", "Al", "P", "Al", "Sb", "Al", "P", "Al", "Sb", "Al", "As", "Al", "P", "Al", "Sb", "Al", "Sb", "Al", "As", "Al", "P", "Al", "P", "Al", "As", "Al", "As", "Al", "As", "Al", "As", "Al", "As", "Al", "P", "Al", "Sb", "Al", "P", "Al", "Sb", "Al", "As", "Al", "P", "Al", "Sb", "Al", "Sb", "Al", "As", "Al", "P", "Al", "P", "Al", "As", "Al", "As", "Al", "As", "Al", "As", "Al", "As"], "positions_A": [[0.004, 11.214, 1.022], [0.026, 1.388, 2.86], [1.936, 2.792, 2.822], [1.988, 4.27, 0.996], [0.073, 11.28, 4.738], [0.019, 1.392, 6.747], [1.993, 2.872, 6.803], [1.989, 4.269, 4.783], [0.072, 5.65, 1.026], [0.019, 7.117, 2.863], [1.995, 8.46, 2.879], [1.987, 9.886, 0.993], [0.003, 5.717, 4.741], [0.021, 7.111, 6.75], [1.988, 8.578, 6.733], [1.984, 9.881, 4.774], [3.994, 11.16, 0.973], [3.979, 1.401, 2.863], [6.065, 2.723, 2.879], [6.0, 4.277, 0.989], [3.92, 11.224, 4.794], [3.972, 1.393, 6.749], [5.992, 2.803, 6.732], [6.001, 4.272, 4.777], [3.921, 5.642, 1.032], [3.974, 7.118, 2.863], [5.992, 8.397, 2.825], [6.004, 9.887, 1.0], [3.991, 5.706, 4.734], [3.975, 7.113, 6.749], [6.002, 8.514, 6.802], [6.003, 9.892, 4.78], [0.004, 11.214, 8.714], [0.026, 1.388, 10.552], [1.936, 2.792, 10.514], [1.988, 4.27, 8.688], [0.073, 11.28, 12.43], [0.019, 1.392, 14.439], [1.993, 2.872, 14.495], [1.989, 4.269, 12.475], [0.072, 5.65, 8.718], [0.019, 7.117, 10.555], [1.995, 8.46, 10.571], [1.987, 9.886, 8.685], [0.003, 5.717, 12.433], [0.021, 7.111, 14.442], [1.988, 8.578, 14.425], [1.984, 9.881, 12.466], [3.994, 11.16, 8.665], [3.979, 1.401, 10.555], [6.065, 2.723, 10.571], [6.0, 4.277, 8.681], [3.92, 11.224, 12.486], [3.972, 1.393, 14.441], [5.992, 2.803, 14.424], [6.001, 4.272, 12.468], [3.921, 5.642, 8.724], [3.974, 7.118, 10.555], [5.992, 8.397, 10.517], [6.004, 9.887, 8.692], [3.991, 5.706, 12.426], [3.975, 7.113, 14.441], [6.002, 8.514, 14.494], [6.003, 9.892, 12.472], [0.015, 0.023, 16.4], [7.924, 1.366, 18.413], [1.957, 2.593, 18.442], [2.01, 4.179, 16.41], [7.874, 0.149, 20.489], [7.933, 1.374, 22.558], [1.992, 2.587, 22.528], [2.011, 4.173, 20.478], [7.824, 5.583, 16.497], [7.943, 7.098, 18.404], [2.005, 8.463, 18.295], [2.007, 9.957, 16.421], [7.888, 5.655, 20.378], [7.959, 7.075, 22.55], [2.103, 8.534, 22.686], [2.002, 9.933, 20.478], [3.977, 0.012, 16.379], [4.049, 1.371, 18.415], [6.015, 2.816, 18.383], [5.975, 4.151, 16.414], [4.107, 0.141, 20.523], [4.05, 1.382, 22.564], [5.996, 2.802, 22.59], [5.976, 4.157, 20.477], [4.16, 5.659, 16.409], [4.042, 7.084, 18.411], [5.984, 8.559, 18.432], [5.986, 9.946, 16.414], [4.096, 5.729, 20.48], [4.056, 7.077, 22.558], [5.914, 8.633, 22.529], [5.985, 9.937, 20.47], [0.015, 0.023, 24.562], [7.924, 1.366, 26.575], [1.957, 2.593, 26.604], [2.01, 4.179, 24.572], [7.874, 0.149, 28.651], [7.933, 1.374, 30.72], [1.992, 2.587, 30.69], [2.011, 4.173, 28.64], [7.824, 5.583, 24.658], [7.943, 7.098, 26.566], [2.005, 8.463, 26.457], [2.007, 9.957, 24.583], [7.888, 5.655, 28.54], [7.959, 7.075, 30.712], [2.103, 8.534, 30.847], [2.002, 9.933, 28.64], [3.977, 0.012, 24.541], [4.049, 1.371, 26.577], [6.015, 2.816, 26.545], [5.975, 4.151, 24.576], [4.107, 0.141, 28.684], [4.05, 1.382, 30.725], [5.996, 2.802, 30.752], [5.976, 4.157, 28.638], [4.16, 5.659, 24.571], [4.042, 7.084, 26.573], [5.984, 8.559, 26.594], [5.986, 9.946, 24.576], [4.096, 5.729, 28.642], [4.056, 7.077, 30.72], [5.914, 8.633, 30.691], [5.985, 9.937, 28.632]]}, "superlattice_after_relaxing": {"cell_A": [[7.99, 0.0, 0.0], [0.0, 11.3, 0.0], [0.0, 0.0, 31.708]], "symbols": ["Zn", "S", "Zn", "S", "Zn", "Se", "Zn", "Se", "Zn", "S", "Zn", "S", "Zn", "Se", "Zn", "S", "Zn", "Se", "Zn", "Se", "Zn", "Se", "Zn", "Se", "Zn", "S", "Zn", "S", "Zn", "Se", "Zn", "Se", "Zn", "S", "Zn", "S", "Zn", "Se", "Zn", "Se", "Zn", "S", "Zn", "S", "Zn", "Se", "Zn", "S", "Zn", "Se", "Zn", "Se", "Zn", "Se", "Zn", "Se", "Zn", "S", "Zn", "S", "Zn", "Se", "Zn", "Se", "Al", "P", "Al", "Sb", "Al", "P", "Al", "Sb", "Al", "As", "Al", "P", "Al", "Sb", "Al", "Sb", "Al", "As", "Al", "P", "Al", "P", "Al", "As", "Al", "As", "Al", "As", "Al", "As", "Al", "As", "Al", "P", "Al", "Sb", "Al", "P", "Al", "Sb", "Al", "As", "Al", "P", "Al", "Sb", "Al", "Sb", "Al", "As", "Al", "P", "Al", "P", "Al", "As", "Al", "As", "Al", "As", "Al", "As", "Al", "As"], "positions_A": [[-0.006, 11.282, 0.811], [0.039, 1.278, 2.819], [1.961, 2.66, 2.85], [2.026, 4.117, 0.999], [0.074, 11.176, 4.703], [0.016, 1.289, 6.722], [1.994, 2.764, 6.761], [1.997, 4.184, 4.76], [0.078, 5.514, 1.031], [0.035, 7.02, 2.865], [2.011, 8.378, 2.849], [2.023, 9.887, 0.976], [0.008, 5.634, 4.747], [0.023, 7.016, 6.756], [1.993, 8.477, 6.725], [1.988, 9.778, 4.758], [4.022, 11.265, 0.784], [3.992, 1.285, 2.849], [6.073, 2.593, 2.872], [5.988, 4.147, 0.969], [3.928, 11.11, 4.775], [3.975, 1.288, 6.731], [5.99, 2.71, 6.717], [6.011, 4.177, 4.748], [3.944, 5.62, 0.902], [3.984, 7.022, 2.818], [6.005, 8.303, 2.771], [5.99, 9.888, 0.96], [4.005, 5.62, 4.702], [3.981, 7.014, 6.731], [6.007, 8.416, 6.769], [6.012, 9.782, 4.738], [-0.004, 11.122, 8.705], [0.013, 1.288, 10.561], [1.923, 2.69, 10.45], [1.983, 4.171, 8.636], [0.044, 11.165, 12.444], [-0.031, 1.316, 14.459], [1.98, 2.745, 14.357], [1.974, 4.182, 12.378], [0.064, 5.547, 8.714], [0.005, 7.017, 10.552], [1.981, 8.365, 10.571], [1.984, 9.791, 8.679], [-0.021, 5.61, 12.429], [-0.009, 7.08, 14.413], [1.976, 8.604, 14.533], [1.97, 9.784, 12.474], [3.994, 11.07, 8.665], [3.965, 1.302, 10.567], [6.051, 2.63, 10.594], [5.994, 4.169, 8.685], [3.918, 11.111, 12.498], [3.999, 1.316, 14.453], [5.983, 2.864, 14.605], [5.985, 4.168, 12.511], [3.918, 5.543, 8.711], [3.961, 7.015, 10.555], [5.977, 8.294, 10.484], [5.999, 9.789, 8.662], [3.983, 5.606, 12.44], [3.988, 7.076, 14.448], [5.993, 8.529, 14.515], [5.989, 9.79, 12.424], [0.019, 0.018, 16.554], [7.921, 1.468, 18.46], [1.952, 2.701, 18.428], [1.985, 4.268, 16.372], [7.877, 0.243, 20.528], [7.937, 1.47, 22.586], [1.992, 2.688, 22.571], [2.014, 4.248, 20.497], [7.85, 5.732, 16.439], [7.935, 7.182, 18.394], [1.997, 8.532, 18.331], [1.979, 9.966, 16.44], [7.889, 5.725, 20.362], [7.965, 7.161, 22.531], [2.103, 8.626, 22.696], [2.004, 10.029, 20.493], [3.958, -0.026, 16.499], [4.052, 1.475, 18.422], [6.023, 2.938, 18.403], [5.998, 4.297, 16.456], [4.101, 0.247, 20.538], [4.047, 1.478, 22.581], [5.997, 2.891, 22.61], [5.972, 4.242, 20.508], [4.127, 5.714, 16.487], [4.04, 7.173, 18.454], [5.984, 8.648, 18.491], [5.995, 9.956, 16.448], [4.092, 5.812, 20.509], [4.057, 7.171, 22.574], [5.92, 8.722, 22.564], [5.98, 10.041, 20.515], [0.02, 0.113, 24.576], [7.93, 1.461, 26.573], [1.965, 2.683, 26.667], [2.01, 4.274, 24.629], [7.896, 0.25, 28.64], [7.973, 1.468, 30.691], [2.002, 2.745, 30.82], [2.014, 4.272, 28.719], [7.822, 5.682, 24.653], [7.939, 7.196, 26.561], [2.007, 8.549, 26.46], [2.008, 10.044, 24.592], [7.894, 5.758, 28.533], [7.976, 7.09, 30.755], [2.097, 8.557, 30.797], [2.002, 10.017, 28.637], [3.979, 0.098, 24.543], [4.055, 1.46, 26.57], [6.02, 2.908, 26.537], [5.976, 4.249, 24.578], [4.095, 0.234, 28.673], [4.026, 1.475, 30.694], [6.003, 2.809, 30.642], [5.981, 4.257, 28.609], [4.16, 5.755, 24.58], [4.051, 7.184, 26.572], [5.988, 8.666, 26.642], [5.991, 10.037, 24.61], [4.097, 5.828, 28.628], [4.042, 7.126, 30.714], [5.929, 8.649, 30.733], [5.993, 10.032, 28.704]]}, "run_times": ["r²SCAN+rVV10 relaxation of a strained layer in VASP, 2 runs (32 atoms): 1,852 to 6,039 s each on 16 vCPUs (AMD EPYC, Intel Xeon).", "r²SCAN and HSE06 levels of a strained layer in VASP, 2 runs (32 atoms): 562 to 4,208 s each on 16 vCPUs (AMD EPYC).", "r²SCAN levels of a strained layer, without and with spin–orbit coupling, in VASP, 2 runs (32 atoms): 326 to 1,065 s each on 16 vCPUs (AMD EPYC, Intel Xeon).", "r²SCAN relaxation of the superlattice in VASP (128 atoms): 2,581 s on 60 vCPUs (Intel Xeon)."]}